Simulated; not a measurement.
{"formula": "Zn5SeS4", "space_group": "I-4m2", "property": "point defect", "of": {"defect": "Mn on Zn's site", "site": ["Zn", "4e", 0, 0, 0.1957]}, "method": {"name": "r²SCAN supercell at one k-point, searched from several starting structures in PBEsol, corrected for its size, and set against HSE06's band edges", "program": "VASP 6.6.1, with our DFT code for the band edges and the permittivity, and pydefect 0.10.1 for the correction", "known_error": "Twenty-nine levels of Ti to Cu, nearly all in tetrahedral semiconductors, were 0.2 eV from measured ones on average, but both in gaps of over 3.5 eV were 0.8 too high; formation energies were 0.5 eV off for Schottky and Frenkel pairs, nearly all in halides, and a like calculation of neutral oxygen vacancies was 0.8 eV off."}, "notes": ["Charges from +3 to −1 were calculated, in a supercell of 90 atoms whose images lie 11.6 Å apart. There, at one mean-value k-point, away from Γ, VASP relaxed 29 defect structures with PBEsol, and then, with r²SCAN, the best at each charge that the defect held. A relaxation stops, often at its first step in the second functional, once it is predicted to gain under 4 meV more in the first or 8 meV in the second, and that gain is counted. One that runs out of steps may have up to 50 meV left. The size correction (after Kumagai and Oba) uses a static permittivity of 8.7. Of three sites it is on the one that is lowest at a charge of +3, by 0.14 and 0.21 eV in PBEsol. Its other charges were started only there, and on another site its levels may differ.", "The remaining notes are on the crystal's structure and ground state.", "The gap in r²SCAN is typically 20 to 30% too narrow, by our tests."], "caution": "Some of these results are doubtful; see the notes after them.", "values": {"host_band_gap_eV": 3.05, "stable_charges": [0], "further_charges_may_be_stable": true, "transition_levels": [], "formation_energy_with_fermi_level_at_valence_band_top_eV": {"+2": 0.75, "+1": 0.26, "0": 0.17, "-1": 3.98}, "formation_energy_with_fermi_level_in_mid_gap_eV": 0.17, "growth_for_these_energies": {"favours_the_defect": "most", "chemical_potentials_from_elements_at_0_K_eV": {"Mn": -1.98, "Zn": -1.7}, "in_equilibrium_with": ["the phases into which the crystal would decompose, in its place", "solid ZnS from the Materials Project", "solid MnS from the Materials Project"]}, "unpaired_electrons": {"0": 5}}, "structure": {"cell": {"a": 3.851, "c": 27.201}, "sites": [["Zn", "2a", 0, 0, 0], ["Zn", "4e", 0, 0, 0.1957], ["Zn", "4e", 0, 0, 0.4022], ["Se", "2c", 0, 0.5, 0.25], ["S", "4f", 0, 0.5, 0.0489], ["S", "4f", 0, 0.5, 0.6468]], "relaxed_in": "r²SCAN", "starting_structure": "a calculated one from the Materials Project"}, "ground_state": {"method": "r²SCAN", "program": "our DFT code", "energy_above_hull_meV_per_atom": 6, "magnetic_order": "none"}, "notes_on_the_results": {"notes": ["Aligned by the mean electrostatic potential, HSE06's valence-band top lies 0.41 eV below r²SCAN's, and its conduction-band bottom 0.20 eV above r²SCAN's, whose gap is 2.43 eV with the supercell's settings. Unless it is said below, a deep level stays put while those edges move, so its depth changes by that edge's shift.", "The defect is neutral at every Fermi level, with no level in the gap. No positive state was found to be stable in the gap (though the crossing (+1/0) lies only 0.08 eV inside the valence band).", "At a charge of 0, with five unpaired electrons and 96% of the atoms' spin on one Mn, it has 2 S at 2.40 Å and 2 Se at 2.51 Å, where Zn had 2 S at 2.34 Å and 2 Se at 2.43 Å.", "These energies put the crystal 6 meV per atom above its competing phases of other formulas, which is within the functional's error, so it is taken as level with them, which narrows the chemical potentials' range or fixes them.", "Where Mn has a partly filled d or f shell, its levels are less sure, since r²SCAN misplaces such a shell. At a charge of +3 a state with four unpaired electrons lay lowest in PBEsol, but had some of its charge in a band. So the one that was kept, with two unpaired electrons, may be an excited state, and that charge more stable than it seems. At a charge of +1 the defect misses being stable only because an empty level with a wide orbital is taken to move with the valence-band top. If that level is really the defect's own, the defect may turn positive in the gap after all.", "With the Fermi level at the valence-band top, the formation energy is 1.65 eV at a charge of +3. By these runs that charge is never stable, and in a larger cell the defect may not keep it.", "Elemental Mn is taken as antiferromagnetic, body-centred cubic δ-Mn. That came out below α-Mn, the real form at room temperature, in the collinear magnetic orders that we calculated.", "At a charge of +2, +1 and −1, where it isn't stable, the last carriers may be the band's own, which only so small a cell holds near the defect. Only the nearest neighbours are listed, so longer bonds may be left out. HSE06 often makes so wide a gap too narrow, by a few tenths of an eV or, in the widest, by over 2 eV, so levels may lie further from one edge or both than is given, and one just inside the true gap may be missed. The edges' error also passes into the formation energies of charged states, and of those with a shallow or localised carrier."]}, "run_times": {"this_property": ["Our DFT code, r²SCAN single point (10 atoms, 49 k-points): 9 s on 4 vCPUs (AMD EPYC).", "Our DFT code, HSE06 single point (10 atoms, 49 k-points): 41 s on 16 vCPUs (AMD EPYC).", "Our DFT code, r²SCAN single point with band energies (10 atoms, 144 k-points, bands at 4 k-points): 14 s on 4 vCPUs (AMD EPYC).", "Our DFT code, r²SCAN DFPT Γ-point phonons, permittivity and Born charges with their ground state (10 atoms, 81 k-points, further k-points of its own for the field's response): 33 s on 16 vCPUs (AMD EPYC).", "pydefect, finite-size charge corrections, 30 runs: 2 to 4 s each on 4 vCPUs (AMD EPYC), summing to 89 s.", "Its runs, timed or not, include those on the perfect crystal, and any on an element, but not those behind its hull of competing phases."]}}